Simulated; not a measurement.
{"formula": "TaIrTe4", "space_group": "Pmn2_1", "property": "orbital make-up of the electronic states", "method": {"name": "r²SCAN+rVV10, with Löwdin's projections of the states", "program": "our DFT code", "known_error": "In our tests on 61 crystals, our DFT code and VASP agreed within 0.05 eV on a centre and 1 point on a share nine times in ten, but another choice of orbitals often changes a share by 10 to 60% of itself, and typically moves a centre by 0.1 eV, or by 0.3 for an early metal's d and 0.7 for a metal's p."}, "notes": ["Our DFT code projects the states on free atoms' orbitals, made orthogonal by Löwdin's method, and our own script averages over energy, so counts and shares are approximate.", "A shell's centre is the mean energy of the middle 80% of its filled states, over all its element's atoms, and its marks are the means around their 10% and 90% points. Its count includes its share of the bonds, so a formally empty shell has one too.", "Energies are from the Fermi level, and states are counted down to −12 eV, or −17 for Ta 5d, Te 5s and Te 5p. A shell may have gaps between its marks, so its centre is a mean and needn't be a level. Weight in a distant band can pull a mark far out, and the centre too.", "Densities of states are of both spins, and are converged to about 5%, except beside narrow peaks and in dips. Those at the Fermi level are averaged over about 0.1 eV, so beside a steep edge they take in its tail.", "The rest of the states lies in shells that aren't named, such as most elements' outer s, or in no orbital, as between the atoms. Most metals' empty p shells aren't projected on, so their neighbours' counts and shares take in part of that weight.", "These states are calculated without spin–orbit coupling, which would split Ir 5d, Ta 5d and Te 5p."], "caution": "The crystal's structure or ground state is in some doubt; see the notes after the results.", "values": {"filled_shells": {"Ir 5d": {"electrons_per_atom": 7.9, "centre_eV": -3.65, "lower_mark_eV": -5.8, "upper_mark_eV": -1.7}, "Ta 5d": {"electrons_per_atom": 4.0, "centre_eV": -3.1, "lower_mark_eV": null, "upper_mark_eV": -1.0}, "Te 5s": {"electrons_per_atom": 1.8, "centre_eV": -11.83, "lower_mark_eV": -13.1, "upper_mark_eV": -7.3}, "Te 5p": {"electrons_per_atom": 4.1, "centre_eV": -3.58, "lower_mark_eV": -6.1, "upper_mark_eV": -1.3}}, "states_at_the_fermi_level_per_eV_per_atom": 0.15, "mean_states_per_eV_per_atom_in_ranges_from_the_fermi_level": {"−1.5 to 0 eV": 0.37, "−0.3 to 0 eV": 0.15, "0 to 0.3 eV": 0.17, "0 to 1.5 eV": 0.52}, "shares_at_the_fermi_level_percent": {"Te 5p": 47, "Ta 5d": 44, "Ir 5d": 4, "Te 5s": 1, "the rest": 4}, "states_at_the_fermi_level_per_eV_per_atom_of_its_element": {"Ir 5d": 0.035, "Ta 5d": 0.4, "Te 5s": 0.002, "Te 5p": 0.11}}, "structure": {"cell": {"a": 3.805, "b": 12.533, "c": 13.454}, "sites": [["Ir", "2a", 0, 0.0349, 0], ["Ir", "2a", 0, 0.2537, 0.4928], ["Ta", "2a", 0, 0.5543, 0.0045], ["Ta", "2a", 0, 0.7699, 0.4914], ["Te", "2a", 0, 0.0644, 0.398], ["Te", "2a", 0, 0.1773, 0.8506], ["Te", "2a", 0, 0.3489, 0.1055], ["Te", "2a", 0, 0.3936, 0.6454], ["Te", "2a", 0, 0.5649, 0.3923], ["Te", "2a", 0, 0.694, 0.857], ["Te", "2a", 0, 0.8459, 0.0943], ["Te", "2a", 0, 0.9134, 0.6358]], "relaxed_in": "r²SCAN+rVV10", "starting_structure": "a calculated one from the Materials Project"}, "ground_state": {"method": "r²SCAN+rVV10", "program": "our DFT code", "energy_above_hull_meV_per_atom": 0, "magnetic_order": "none"}, "notes_on_the_results": {"notes": ["Part of Ta 5d lies far down, among the s bands, which pull its lower mark down to −7.9 eV, so that isn't given as a value.", "Within 1.5 eV of the Fermi level the density of states, per eV and atom and averaged over about 0.1 eV, is highest (0.98) at the upper end of that range. Within 1.5 eV of the Fermi level it is lowest (0.13) at −0.05 eV.", "The remaining notes are on the crystal's structure and ground state.", "The ground state's bands, in r²SCAN+rVV10, touch or overlap only slightly, and that functional can close a real gap."]}, "run_times": {"this_property": ["Our DFT code, r²SCAN+rVV10 single point with density of states (24 atoms, 81 k-points, 510-point k-mesh for the density of states): 5.2 min on 16 vCPUs (AMD EPYC)."]}}